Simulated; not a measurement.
{"formula": "Tl2InGaBr6", "space_group": "R-3", "property": "spin–orbit splittings at the band edges", "method": {"name": "r²SCAN with spin–orbit coupling", "program": "dft", "known_error": "In our tests on 11 semiconductors with no atom heavier than tellurium, r²SCAN's split-off energies were typically 5% under the measured ones (in Carrier and Wei, arXiv:cond-mat/0403409), while its gaps are usually too narrow, and its spin splittings have had only one test against measurement (Sakano et al., arXiv:1205.3005)."}, "notes": ["The bands, and so the gap, were made self-consistent with spin–orbit coupling, with no atom moved.", "The crystal has an inversion, which with time reversal keeps every level twofold, so no band's spins are split.", "Coordinates of k are in the reciprocal axes of the conventional cell.", "The remaining notes are on the crystal's structure and ground state.", "Without spin–orbit coupling, the gap in r²SCAN+rVV10 of a halide of Tl or Pb is typically about 10% too narrow."], "caution": "The crystal's structure or ground state is in some doubt; see the notes after the results.", "values": {"r²SCAN_gap_without_the_coupling_eV": 1.65, "r²SCAN_gap_with_the_coupling_eV": 1.64, "valence_top_at": "zone-boundary point k = (0, 0.5, 1)", "conduction_bottom_at": "zone-boundary point k = (0.5, 0, 0.5)", "valence_spin_splitting_meV": 0, "valence_spin_splitting_coefficient_α_eV_Å": 0, "conduction_spin_splitting_meV": 0, "conduction_spin_splitting_coefficient_α_eV_Å": 0}, "structure": {"cell": {"a": 7.979, "c": 17.825}, "sites": [["Tl", "6c", 0, 0, 0.2393], ["In", "3a", 0, 0, 0], ["Ga", "3b", 0, 0, 0.5], ["Br", "18f", 0.0302, 0.431, 0.753]], "relaxed_in": "r²SCAN+rVV10", "starting_structure": "a calculated one from the Alexandria database"}, "ground_state": {"method": "r²SCAN+rVV10", "program": "dft", "energy_above_hull_meV_per_atom": 76, "magnetic_order": "none"}, "notes_on_the_results": {"notes": ["Without the coupling, neither edge is a threefold level that lies clear of the other bands, so no split-off energy is given.", "The remaining notes are on the crystal's structure and ground state.", "The crystal's relaxation moved far from the starting structure.", "The crystal's relaxation began in space group R3 with 10 atoms in the primitive cell, and ended within 0.03 Å of the higher symmetry of space group R-3."]}, "run_times": {"this_property": ["r²SCAN single point, 2 runs (10 atoms): 10 s (3×3×3 k-mesh) and 18 s (5×5×5 k-mesh) on 4 vCPUs (Intel Xeon).", "r²SCAN single point with band energies, 2 runs (10 atoms, 3×3×3 k-mesh): 26 s (bands at 48 k-points) and 26 s (bands at 45 k-points) on 4 vCPUs (Intel Xeon).", "r²SCAN+SOC single point with band energies (10 atoms, 3×3×3 k-mesh, with a search for the band edges over many further k-points): 8 s on 16 vCPUs (Intel Xeon).", "Together these used 7.5 vCPU-minutes."]}}